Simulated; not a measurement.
{"formula": "C8H6N4", "space_group": "P-1", "property": "Bader charges", "method": {"name": "r²SCAN+rVV10, with Bader's analysis of the density", "program": "our DFT code", "known_error": "In our tests on over 100 crystals, our DFT code's and VASP's mean charges of an element differed by 0.01 e in the median, and by about 0.3 e at most, in perchlorates, where our DFT code's match a calculation with all the electrons."}, "notes": ["Sites are numbered by element in the order of the structure's list, and are given only where an element's atoms differ by 0.05 e or more.", "A Bader charge is not an oxidation state: in a salt it's usually smaller, and in an alloy it also counts how the atoms share the space.", "Our own script averages the atoms' charges, and gives any maximum of the density on a bond between two like atoms of a non-metal or metalloid to those atoms.", "The remaining notes are on the crystal's structure and ground state.", "In a crystal of molecules, the gap in r²SCAN+rVV10 was typically 35 to 45% narrower than by G₀W₀ in our tests."], "values": {"mean_charges_e": {"C": 0.27, "H": 0.11, "N": -0.71}, "charges_of_unlike_sites_e": {"C1": 0.45, "C2": 0.43, "C3": 0.44, "C4": 0.98, "C5": 0.39, "C6": 0.39, "C7": 0.43, "C8": -0.01, "C9": 0.01, "C10": 0.01, "C11": -0.03, "C12": -0.02, "C13": -0.01, "C14": 0.97, "C15": -0.03, "C16": -0.03, "H1": 0.16, "H2": 0.16, "H3": 0.18, "H4": 0.15, "H5": 0.08, "H6": 0.1, "H7": 0.09, "H8": 0.07, "H9": 0.08, "H10": 0.08, "H11": 0.08, "H12": 0.08, "N1": -0.09, "N2": -0.86, "N3": -0.1, "N4": -0.62, "N5": -0.6, "N6": -0.87, "N7": -1.27, "N8": -1.26}, "mean_basin_volumes_Å3": {"C": 10.0, "H": 6.0, "N": 15.1}}, "structure": {"cell": {"a": 7.879, "b": 9.675, "c": 10.331, "alpha": 88.2, "beta": 71.58, "gamma": 72.56}, "sites": [["C", "2i", 0.0544, 0.2911, 0.434], ["C", "2i", 0.1352, 0.1211, 0.9099], ["C", "2i", 0.1945, 0.4678, 0.8124], ["C", "2i", 0.1995, 0.3634, 0.3903], ["C", "2i", 0.2043, 0.3598, 0.9061], ["C", "2i", 0.2119, 0.0196, 0.4108], ["C", "2i", 0.2349, 0.9143, 0.3108], ["C", "2i", 0.236, 0.5948, 0.832], ["C", "2i", 0.2527, 0.3721, 0.0228], ["C", "2i", 0.2803, 0.9862, 0.5206], ["C", "2i", 0.2815, 0.6089, 0.9484], ["C", "2i", 0.2884, 0.4998, 0.0422], ["C", "2i", 0.3293, 0.7682, 0.3181], ["C", "2i", 0.3153, 0.0057, 0.8697], ["C", "2i", 0.3732, 0.8413, 0.5263], ["C", "2i", 0.397, 0.734, 0.4271], ["H", "2i", 0.0141, 0.2862, 0.5451], ["H", "2i", 0.0679, 0.6433, 0.5922], ["H", "2i", 0.0348, 0.0902, 0.8725], ["H", "2i", 0.0802, 0.1368, 0.0216], ["H", "2i", 0.2315, 0.6782, 0.7597], ["H", "2i", 0.262, 0.2877, 0.094], ["H", "2i", 0.2631, 0.0693, 0.5955], ["H", "2i", 0.3166, 0.7048, 0.9674], ["H", "2i", 0.3246, 0.5147, 0.1323], ["H", "2i", 0.348, 0.6855, 0.2424], ["H", "2i", 0.4311, 0.8089, 0.6087], ["H", "2i", 0.4704, 0.6221, 0.437], ["N", "2i", 0.0823, 0.1205, 0.2543], ["N", "2i", 0.1152, 0.1457, 0.3708], ["N", "2i", 0.1151, 0.2979, 0.7376], ["N", "2i", 0.1521, 0.983, 0.2178], ["N", "2i", 0.1392, 0.4235, 0.7116], ["N", "2i", 0.1537, 0.2566, 0.8545], ["N", "2i", 0.3107, 0.4237, 0.3583], ["N", "2i", 0.4575, 0.915, 0.836]], "relaxed_in": "r²SCAN+rVV10", "starting_structure": "a measured one from the Crystallography Open Database"}, "ground_state": {"method": "r²SCAN+rVV10", "program": "our DFT code", "energy_above_hull_meV_per_atom": 307, "magnetic_order": "none"}, "notes_on_the_results": {"notes": ["The remaining notes are on the crystal's structure and ground state.", "Its volume ends 9% smaller than in the measured structure from which it began. The calculation leaves out thermal and zero-point expansion."]}, "run_times": {"this_property": ["Our DFT code, r²SCAN+rVV10 single point with Bader charges (72 atoms, 60 k-points): 66 s on 16 vCPUs (AMD EPYC)."]}}